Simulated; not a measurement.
{"formula": "Ba3V2Se3S4", "space_group": "P6_3", "property": "band gap", "method": {"name": "HSE06, without phonons or spin–orbit coupling", "program": "dft", "known_error": "In our tests on 44 magnetic insulators of 3d metals, HSE06 missed the measured gap, mostly an edge of absorption, by 0.7 eV on average, and was usually too wide."}, "notes": ["The least direct gap is taken within one spin.", "HSE06's band edges were sought on its k-mesh, at points where the ground state's bands lie at or near their edges, and where its own levels pointed to a narrower gap. So a place that symmetry doesn't fix is usually taken from those bands, and is only rough.", "HSE06 can open a false gap in a magnetic chalcogenide, pnictide or intermetallic compound of V, Cr, Fe, Co or Ni that is really a metal, or make a real gap far too wide: in one of our tests three times the measured one.", "Coordinates of k are in the reciprocal axes of the conventional cell.", "The remaining notes are on the crystal's structure and ground state.", "r²SCAN+rVV10 can choose the wrong magnetic order, or give one to a crystal that really has none."], "caution": "The crystal's structure or ground state is in some doubt; see the notes after the results.", "structure": {"cell": {"a": 11.228, "c": 5.971}, "sites": [["Ba", "6c", 0.1482, 0.3643, 0], ["V", "2a", 0, 0, 0.2316], ["V", "2b", "1/3", "2/3", 0.5388], ["Se", "6c", 0.112, 0.577, 0.6578], ["S", "2b", "1/3", "2/3", 0.1836], ["S", "6c", 0.0808, 0.2015, 0.481]], "relaxed_in": "r²SCAN+rVV10", "starting_structure": "a guess, made by putting other elements into another crystal's structure, and relaxing or resizing it with learned potentials"}, "values": {"band_gap_eV": 1.67, "gap_type": "indirect", "valence_top_at": "near k = (0.5, 0, 0.33)", "conduction_bottom_at": "M", "least_direct_gap_eV": 1.75, "least_direct_gap_at": "M"}, "ground_state": {"method": "r²SCAN+rVV10", "program": "dft", "energy_above_hull_meV_per_atom": 0, "band_gap_eV": 0.27, "magnetic_order": "ferromagnetic", "kind_of_order_is_decided_in_this_method": false}, "notes_on_the_results": {"notes": ["Both edges belong to the majority spin.", "The remaining notes are on the crystal's structure and ground state.", "The magnetic order is undecided, since the lowest states are too close to rank with confidence.", "A distortion to a lower symmetry shifts atoms by up to 0.02 Å, which is averaged out in the structure that is given.", "Calculated moments can open a gap as narrow as this crystal's in one that is really a metal, as r²SCAN's do in TaSe₂, though a real gap may also be wider."]}, "run_times": {"this_property": ["HSE06 single point with band energies (24 atoms, 12 k-points, bands at 7 k-points, spin-polarised): 3.8 min on 32 vCPUs (AMD EPYC)."]}}